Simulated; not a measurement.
{"formula": "CuMgRhO4", "space_group": "Imma", "property": "phonon spectrum", "method": {"name": "harmonic phonons by finite displacements in r²SCAN", "program": "The DFT code for the forces and phonopy 4.13 for the interpolation, with our own scripts for the force constants and sums", "known_error": "In our tests on crystals that r²SCAN makes magnetic metals, the highest optical frequency at Γ, without any longitudinal shift, was typically 4% from the measured one and at worst 19% (12 crystals), but it gave a stable ferromagnet (hcp Co) a large imaginary mode in two programs."}, "notes": ["The force constants are from frozen waves at 5 distinct wavevectors, on a superlattice that is at least 11 Å across.", "The electrons are smeared by 0.15 eV, which weakens any anomaly that comes from the Fermi surface.", "The sums over the modes are given whether or not the crystal survives to each temperature, and leave out anharmonicity, thermal expansion, the electrons' part and the spins' part.", "The k-points can move a metal's low modes far: in our tests a denser mesh raised one by half in one metal, and made a large imaginary one real in another.", "The spectrum is that of this magnetic state, and weak moments that the real metal lacks could hide an instability.", "An instability that the Fermi surface causes between the calculated wavevectors could be missed, as could a weak one to a uniform strain.", "The Debye temperature is that of a Debye spectrum with the same mean frequency, and can lie far from the usual one, which rests on the sound waves.", "The dispersion's lines are in the reciprocal axes of the conventional cell, and run from Γ up to the wave that doubles the primitive cell. A point with * is interpolated, which is least sure for the lowest branches, and can make a real mode imaginary.", "Wavevectors q are in the reciprocal axes of the conventional cell.", "The remaining notes are on the crystal's structure and ground state.", "r²SCAN binds monovalent Cu in oxides too weakly against divalent Cu and the metal, by about 0.1 eV for each Cu atom in our test against measurement. So it makes Cu₂O unstable against CuO and Cu, though the real one is stable.", "Without a U, r²SCAN can turn an insulating oxide or halide with moments into a metal.", "r²SCAN can give a metal moments that are too large, or that the real one lacks, and can choose the wrong order."], "caution": "Some of these results are doubtful; see the notes after them.", "structure": {"cell": {"a": 5.895, "b": 6.03, "c": 8.42}, "sites": [["Cu", "4c", 0.25, 0.25, 0.25], ["Mg", "4e", 0, 0.25, 0.6293], ["Rh", "4a", 0, 0, 0], ["O", "8h", 0, 0.0232, 0.2401], ["O", "8i", 0.2291, 0.25, 1.0103]], "relaxed_in": "r²SCAN", "starting_structure": "a calculated one from the Alexandria database"}, "values": {"has_imaginary_modes": false, "highest_frequency_cm-1": 649, "optical_frequencies_at_gamma_cm-1": [168, 172, 175, 210, 218, 220, 222, 228, 232, 255, 258, 260, 307, 338, 342, 342, 351, 363, 391, 406, 428, 444, 454, 462, 463, 466, 467, 489, 490, 515, 526, 561, 566, 568, 577, 579, 593, 605, 643], "frequencies_at_zone_boundary_cm-1": {"q = (1/2, 0, 1/2)": [83, 86, 143, 148, 160, 176, 213, 223, 228, 230, 243, 262, 273, 290, 294, 317, 324, 331, 343, 354, 388, 389, 392, 428, 428, 440, 450, 471, 474, 493, 495, 496, 514, 520, 561, 562, 564, 573, 579, 592, 610, 649], "q = (0, 1/2, 1/2)": [96, 97, 130, 136, 157, 197, 215, 217, 227, 230, 231, 263, 266, 293, 298, 308, 324, 335, 338, 343, 346, 380, 401, 438, 440, 455, 456, 457, 468, 480, 481, 486, 531, 535, 566, 577, 578, 580, 580, 587, 616, 635], "q = (0, 0, 1)": [119, 125, 137, 142, 186, 204, 208, 209, 211, 218, 238, 273, 280, 290, 319, 325, 335, 339, 350, 374, 380, 384, 414, 420, 424, 424, 452, 462, 472, 480, 491, 505, 522, 533, 550, 554, 571, 586, 592, 596, 609, 609], "q = (1/2, 1/2, 0)": [121, 121, 141, 141, 201, 201, 206, 206, 213, 213, 244, 244, 283, 283, 302, 302, 340, 340, 347, 347, 378, 378, 418, 418, 432, 432, 451, 451, 480, 480, 492, 492, 528, 528, 561, 561, 575, 575, 599, 599, 610, 610]}, "dispersion_cm-1": {"(ζ, 0, 0)": {"ζ = 0": [0, 0, 0, 168, 172, 175, 210, 218, 220, 222, 228, 232, 255, 258, 260, 307, 338, 342, 342, 351, 363, 391, 406, 428, 444, 454, 462, 463, 466, 467, 489, 490, 515, 526, 561, 566, 568, 577, 579, 593, 605, 643], "ζ = 1/2*": [72, 98, 144, 152, 171, 172, 188, 217, 217, 251, 251, 258, 271, 296, 297, 317, 322, 322, 350, 364, 367, 382, 422, 424, 424, 440, 446, 464, 479, 486, 492, 493, 512, 519, 561, 562, 565, 568, 586, 598, 602, 644], "ζ = 1": [119, 125, 137, 142, 186, 204, 208, 209, 211, 218, 238, 273, 280, 290, 319, 325, 335, 339, 350, 374, 380, 384, 414, 420, 424, 424, 452, 462, 472, 480, 491, 505, 522, 533, 550, 554, 571, 586, 592, 596, 609, 609]}, "(0, ζ, 0)": {"ζ = 0": [0, 0, 0, 168, 172, 175, 210, 218, 220, 222, 228, 232, 255, 258, 260, 307, 338, 342, 342, 351, 363, 391, 406, 428, 444, 454, 462, 463, 466, 467, 489, 490, 515, 526, 561, 566, 568, 577, 579, 593, 605, 643], "ζ = 1/2*": [84, 99, 141, 143, 160, 191, 199, 211, 217, 230, 242, 264, 271, 294, 296, 315, 318, 325, 335, 348, 364, 384, 403, 428, 438, 440, 453, 459, 479, 480, 482, 482, 528, 541, 563, 570, 575, 580, 581, 591, 610, 635], "ζ = 1": [119, 125, 137, 142, 186, 204, 208, 209, 211, 218, 238, 273, 280, 290, 319, 325, 335, 339, 350, 374, 380, 384, 414, 420, 424, 424, 452, 462, 472, 480, 491, 505, 522, 533, 550, 554, 571, 586, 592, 596, 609, 609]}, "(0, 0, ζ)": {"ζ = 0": [0, 0, 0, 168, 172, 175, 210, 218, 220, 222, 228, 232, 255, 258, 260, 307, 338, 342, 342, 351, 363, 391, 406, 428, 444, 454, 462, 463, 466, 467, 489, 490, 515, 526, 561, 566, 568, 577, 579, 593, 605, 643], "ζ = 1/2*": [73, 80, 122, 153, 162, 189, 202, 206, 222, 238, 245, 249, 255, 300, 306, 323, 324, 338, 340, 341, 352, 389, 416, 438, 444, 446, 450, 463, 465, 477, 491, 497, 517, 533, 561, 562, 571, 574, 586, 593, 606, 636], "ζ = 1": [119, 125, 137, 142, 186, 204, 208, 209, 211, 218, 238, 273, 280, 290, 319, 325, 335, 339, 350, 374, 380, 384, 414, 420, 424, 424, 452, 462, 472, 480, 491, 505, 522, 533, 550, 554, 571, 586, 592, 596, 609, 609]}}, "density_of_states": {"bin_width_cm-1": 40, "percent_of_modes": [0, 1, 3, 5, 6, 9, 7, 8, 10, 4, 7, 10, 7, 5, 13, 5, 1]}, "mean_frequency_cm-1": 376, "mean_frequency_by_element_cm-1": {"Cu": 241, "Mg": 328, "Rh": 262, "O": 449}, "debye_temperature_of_the_mean_frequency_K": 721, "widest_gap_cm-1": 6, "branch_groups": [{"branches": 32, "range_cm-1": [0, 505], "kinetic_energy_percent": {"O": 48, "Cu": 19, "Rh": 17, "Mg": 17}}, {"branches": 2, "range_cm-1": [511, 544], "kinetic_energy_percent": {"O": 83, "Rh": 14}}, {"branches": 8, "range_cm-1": [550, 649], "kinetic_energy_percent": {"O": 89}}], "zero_point_energy_meV_per_atom": 69.9, "vibrational_free_energy_meV_per_atom": {"50 K": 70, "100 K": 69, "200 K": 63, "298 K": 49, "600 K": -27, "1000 K": -184}, "vibrational_entropy_J_per_K_mol_atoms": {"50 K": 0.6, "100 K": 2.9, "200 K": 9.7, "298 K": 16.4, "600 K": 31.2, "1000 K": 43.4}, "isochoric_heat_capacity_J_per_K_mol_atoms": {"50 K": 1.5, "100 K": 5.9, "200 K": 14.2, "298 K": 18.8, "600 K": 23.1, "1000 K": 24.3}, "isochoric_specific_heat_at_298_K_J_per_g_K": 0.515, "mean_on_site_force_constant_N_per_m": {"Cu": 253, "Mg": 173, "Rh": 537, "O": 207}, "rms_displacement_along_one_axis_at_298_K_Å": {"Cu": 0.064, "Mg": 0.074, "Rh": 0.057, "O": 0.075}, "rms_displacement_along_one_axis_at_0_K_Å": {"Cu": 0.036, "Mg": 0.05, "Rh": 0.029, "O": 0.053}, "rms_displacement_by_axis_at_298_K_Å": {"Cu": {"a": 0.062, "b": 0.066, "c": 0.065}, "Mg": {"a": 0.073, "b": 0.075, "c": 0.075}, "Rh": {"a": 0.057, "b": 0.054, "c": 0.059}, "O": {"a": 0.074, "b": 0.073, "c": 0.077}}}, "ground_state": {"method": "r²SCAN", "program": "dft", "energy_above_hull_meV_per_atom": 64, "magnetic_order": "ferromagnetic", "kind_of_order_is_decided_in_this_method": false}, "notes_on_the_results": {"notes": ["The zone's boundary is listed only where a wave doubles the cell. The softest mode there has 54% of its kinetic energy on Rh, 25% on O and 16% on Cu.", "It's calculated as a metal, without LO–TO splitting, so if the real crystal has a gap, the top of each band of modes may be too low.", "The forces are those of its calculated ferromagnetic order at 0 K.", "The remaining notes are on the crystal's structure and ground state.", "The crystal's relaxation moved far from the starting structure.", "The magnetic order is undecided, since the lowest states are too close to rank with confidence."]}, "run_times": {"this_property": ["r²SCAN single point, 65 runs (spin-polarised): from 19 s (14 atoms, 360 k-points) to 4.7 min (28 atoms, 180 k-points) on 16 vCPUs, summing to 1.8 h.", "phonopy, phonon spectrum and thermal properties from given force constants (14 atoms): 3 s on 4 vCPUs (Intel Xeon).", "phonopy, phonon density of states from given force constants (14 atoms): 2 s on 4 vCPUs (Intel Xeon).", "phonopy, phonon dispersion from given force constants (14 atoms): 1 s on 4 vCPUs (Intel Xeon).", "Together these used 29 vCPU-hours."]}}